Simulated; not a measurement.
{"formula": "ZrCuZn2", "space_group": "F-43m", "property": "Bader charges", "method": {"name": "r²SCAN, with Bader's analysis of the density", "program": "our DFT code", "known_error": "In our tests on over 100 crystals, our DFT code's and VASP's mean charges of an element differed by 0.01 e in the median, and by about 0.3 e at most, in perchlorates, where our DFT code's match a calculation with all the electrons."}, "notes": ["Sites are numbered by element in the order of the structure's list, and are given only where an element's atoms differ by 0.05 e or more.", "A Bader charge is not an oxidation state: in a salt it's usually smaller, and in an alloy it also counts how the atoms share the space.", "Our own script averages the atoms' charges, and gives any maximum of the density on a bond between two like atoms of a non-metal or metalloid to those atoms.", "Electrons between the atoms, as in an electride, count as an atom's unless the density has a maximum there."], "values": {"mean_charges_e": {"Zr": 1.41, "Cu": -0.73, "Zn": -0.34}, "charges_of_unlike_sites_e": {"Zn1": -0.14, "Zn2": -0.53}, "mean_basin_volumes_Å3": {"Zr": 14.3, "Cu": 15.8, "Zn": 15.3}}, "structure": {"cell": {"a": 6.242}, "sites": [["Zr", "4a", 0, 0, 0], ["Cu", "4c", 0.25, 0.25, 0.25], ["Zn", "4b", 0.5, 0.5, 0.5], ["Zn", "4d", 0.75, 0.75, 0.75]], "relaxed_in": "r²SCAN", "starting_structure": "a calculated one from the Open Quantum Materials Database"}, "ground_state": {"method": "r²SCAN", "program": "our DFT code", "energy_above_hull_meV_per_atom": 54, "magnetic_order": "none"}, "notes_on_the_results": {"notes": ["The remaining notes are on the crystal's structure and ground state.", "Another structure of this formula, one from Alexandria in space group Cmcm, lies 31 meV per atom below the crystal."]}, "run_times": {"this_property": ["Our DFT code, r²SCAN single point with Bader charges (4 atoms, 15×15×15 k-mesh): 15 s on 4 vCPUs (Intel Xeon)."]}}